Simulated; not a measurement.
{"formula": "RbInSe2", "space_group": "C2/c", "property": "band gap", "method": {"name": "HSE06, without phonons or spin–orbit coupling, but for the values that name the coupling", "program": "dft", "known_error": "In our tests on 150 semiconductors to which it gave 1 to 4 eV, HSE06 missed the measured gap by 0.3 eV on average, and was up to about 1 eV too narrow in ionic ones."}, "notes": ["The change that spin–orbit coupling makes to the gap is from HSE06 made self-consistent with it.", "In our tests on 16 gaps under 4 eV, HSE06 with the coupling was 0.2 eV narrower than measured on average, and it can be 1 eV narrower in an ionic crystal."], "structure": {"cell": {"a": 11.515, "b": 11.514, "c": 16.234, "beta": 100.15}, "sites": [["Rb", "8f", 0.0343, 0.1865, 0.3899], ["Rb", "8f", 0.2167, 0.437, 0.1152], ["In", "8f", 0.1018, 0.1884, 0.6598], ["In", "8f", 0.1469, 0.4372, 0.8396], ["Se", "4e", 0, 0.4234, 0.25], ["Se", "4e", 0, 0.9506, 0.25], ["Se", "8f", 0.0479, 0.313, 0.94], ["Se", "8f", 0.2025, 0.0619, 0.5605], ["Se", "8f", 0.2365, 0.1872, 0.2505]], "relaxed_in": "r²SCAN+rVV10", "starting_structure": "a measured one from the Crystallography Open Database"}, "values": {"band_gap_eV": 2.6, "gap_type": "direct", "valence_top_at": "Γ", "conduction_bottom_at": "Γ", "least_direct_gap_eV": 2.6, "band_gap_with_spin_orbit_eV": 2.47, "least_direct_gap_with_spin_orbit_eV": 2.47}, "ground_state": {"method": "r²SCAN+rVV10", "program": "dft", "energy_above_hull_meV_per_atom": 0, "band_gap_eV": 2.13, "magnetic_order": "none"}, "run_times": {"this_property": ["HSE06 single point with band energies, 2 runs (32 atoms): 45 s (4 k-points, bands at 4 k-points) and 59 s (9 k-points, bands at 6 k-points) on 32 vCPUs (AMD EPYC).", "r²SCAN+SOC single point with band energies (32 atoms, 9 k-points, with a search for the band edges over many further k-points): 37 s on 16 vCPUs (AMD EPYC).", "HSE06+SOC single point (32 atoms, 4 k-points): 96 s on 32 vCPUs (AMD EPYC).", "r²SCAN single point (32 atoms, 12 k-points): 36 s on 4 vCPUs (AMD EPYC).", "r²SCAN single point (32 atoms, 48 k-points): 18 s on 16 vCPUs (AMD EPYC).", "r²SCAN single point with band energies, 2 runs (32 atoms, 12 k-points): 23 s (bands at 21 k-points) and 32 s (bands at 36 k-points) on 16 vCPUs (AMD EPYC).", "Together these used 2.3 vCPU-hours."]}}